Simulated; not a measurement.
{"formula": "ZrTi6Ge4", "space_group": "R-3m", "property": "plasma frequency and Fermi velocity", "method": {"name": "r²SCAN", "program": "The DFT code and BoltzTraP2 26.3.1", "known_error": "In our tests on 28 metals, its plasma frequencies missed the measured ones by 13% in the median and were mostly too high, most of all in the magnets Fe and FeSn, at 1.7 and 2.6 times the measured."}, "notes": ["BoltzTraP2 interpolated the bands from 396 irreducible k-points. The sums over the Fermi surface are at 300 K, without spin–orbit coupling. The plasma frequency is Drude's, unscreened. All electrons are taken to have one mean free path λ, which isn't calculated. Correlations that make electrons heavier are left out.", "These are the figures of the magnetic order that is given, and can change much with that order."], "caution": "The crystal's structure or ground state is in some doubt; see the notes after the results.", "structure": {"cell": {"a": 5.468, "c": 21.211}, "sites": [["Zr", "3a", 0, 0, 0], ["Ti", "18h", 0.1653, 0.8347, 0.4369], ["Ge", "6c", 0, 0, 0.1269], ["Ge", "6c", 0, 0, 0.3329]], "relaxed_in": "r²SCAN", "starting_structure": "a calculated one from the Open Quantum Materials Database"}, "values": {"plasma_frequency_eV": 2.96, "rms_fermi_velocity_1e5_m_per_s": 2.91, "resistivity_times_mean_free_path_1e-16_ohm_m2": 17.2, "lowest_plasma_frequency_eV": 1.31, "highest_plasma_frequency_eV": 3.5, "resistivity_times_mean_free_path_along_best_axis_1e-16_ohm_m2": 12.5, "resistivity_times_mean_free_path_along_worst_axis_1e-16_ohm_m2": 70.3, "spin_polarisation_of_current_percent": -5}, "ground_state": {"method": "r²SCAN", "program": "dft", "energy_above_hull_meV_per_atom": 116, "magnetic_order": "ferromagnetic", "kind_of_order_is_decided_in_this_method": false}, "notes_on_the_results": {"notes": ["The plasma frequency is 3.50 eV in the ab plane and 1.31 along c, with a root mean square of 2.96.", "The resistivity times λ is 12.5 × 10⁻¹⁶ Ω m² in the ab plane and 70.3 along c, with a harmonic mean of 17.2.", "The mean plasma frequency is 2.04 eV for the majority spin and 2.14 eV for the minority spin, which add in squares. In these sums the two spins have 0.32 and 0.34 states per eV and atom, with root-mean-square velocities of 2.90 and 2.92 × 10⁵ m/s. With one relaxation time, the current's spin polarisation is 5%, in favour of the minority spin.", "The remaining notes are on the crystal's structure and ground state.", "The magnetic order is undecided, since the lowest states are too close to rank with confidence. DFT often gives a metal weak moments that the real one lacks, so this one's may not be real."]}, "run_times": {"this_property": ["r²SCAN single point with band energies, 5 runs (11 atoms, 784 k-points, spin-polarised): from 13 s (bands at 58 k-points) to 55 s (bands at 320 k-points) on 16 vCPUs, summing to 2.7 min.", "BoltzTraP2, band interpolation and Boltzmann transport, 3 runs (11 atoms, 16 bands): from 6 s (58 irreducible k-points) to 7 s (396 irreducible k-points) on 4 vCPUs (AMD EPYC), summing to 20 s.", "Together these used 44 vCPU-minutes."]}}